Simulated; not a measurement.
{"material": "A free film of rock salt (Fm-3m) MgO with (210) faces, 16 layers of cations thick, in a 2×1 cell, at its crystal's own lattice, with 2 × (HF taken up) on each face of the cell", "series": ["A free film of rock salt (Fm-3m) MgO with (210) faces, 16 layers of cations thick, in a 2×1 cell, at its crystal's own lattice, with both faces ended alike. What changes is the ending."], "method": "Plane-wave PAW DFT in VASP 6.6.1, with static nuclei and a 600 eV cutoff, on a neutral periodic film of Mg32O32F4H4 with 14 Å of vacuum and a dipole correction. It was cut from the crystal's r²SCAN+rVV10 structure (indexed on a cell of 4.187, 4.187 and 4.187 Å at 90.0°, 90.0° and 90.0°), with a face of 8.374 × 5.128 Å at 65.9°. Energies are on a 1×4 k-mesh that is shifted off Γ. Levels are on a 2×4 one with Γ, which can miss a band's edge, and so are HSE06's energies, as differences from r²SCAN+rVV10's. One-shot HSE06 is HSE06's energy and levels on r²SCAN+rVV10's orbitals, without self-consistency. There is no vibrational energy, substrate or electrode. The learned potential PET-MAD, with an electrostatic term of ours, relaxed 483 arrangements of a face on 1 cut of the crystal, with the inside held, and then 34 whole films. With its steps, r²SCAN+rVV10 relaxed 2 structures, and this is the lowest that keeps the phase. The others ended +0.19 eV from it. No larger cell was searched, and no other phase unless the film fell into it. Its cations were cut only as they can be in the face's smallest cell. Every atom was free, with no symmetry. The other functionals' values are single points on that structure and on its crystal's. By our own marks, a film keeps its phase if at most a twentieth of its middle layers' bonds break, as few are new, and as vectors they lie within 0.35 Å of the crystal's on average. A bond that moves by over 1.2 Å counts as broken.", "known_errors": ["We have no measured energy for this sort of ending.", "The crystals' ionisation energies in HSE06, one-shot or self-consistent, against 9 from photoemission on oxides and GaN: 7% off on average (our mark is 10%), and 3 are too large in size; the changes between them are 71% off (mark 50%), and 24 of 27 go the right way. This missed our marks.", "A search with twice the effort, from another seed, found a lower form, by over 0.02 J/m², in 3 of 34 films with an ending or moved ions that keep their phase. The largest gain was 0.09 J/m², or 8% of their mean surface energy.", "The records give the forms so found, but a film with no such start may have missed as much.", "With hydrogen on the faces, the levels depend on which of several nearly tied arrangements is lowest. In 33 of our first 94 watered films with several forms, those within 0.1 eV of each other differed by over 0.5 eV in the vacuum's step, and by up to 1.9 eV, or 30% of an ionisation energy.", "In PBEsol, Quantum ESPRESSO's energies for each area differ from VASP's by 1.1% on average, in 82 of our bare films.", "On average over the 12 of our bare MgO films that had both, one-shot HSE06 differs from self-consistent HSE06 by 0.3% in the energy for each area, +0.18 eV (+3.1%) in the ionisation energy and +0.05 eV (+1.3%) in the gap."], "thickness_at_the_crystal's_density_nm": 1.5, "r²SCAN+rVV10_phase": "Of the 120 bonds that its middle has as cut, it has broken 0, and it has made 0 new. As vectors they lie 0.02 Å from the crystal's. The coordination there is 6.0. So it keeps its phase.", "energies": {"about": "The film's energy over that of its crystal and the gases, for the area of its two faces, so it's their mean. The cell takes up 4 HF, as free molecules at 0 K.", "surface_energy_J_per_m2": {"r²SCAN+rVV10": -0.264, "r²SCAN": -0.38, "PBEsol": -0.308, "LDA": -0.38, "one-shot HSE06": -0.354}, "the_compound's_usual_phase": "rock salt (Fm-3m)", "the_film's_energy_over_that_phase's_crystal_and_the_gases_meV_per_cation": {"r²SCAN+rVV10": -40.3, "r²SCAN": -58.1, "PBEsol": -47.1, "LDA": -58.0, "one-shot HSE06": -54.2}, "coverage": "5.10 × (HF taken up) per nm²", "energy_of_the_change_from_the_bare_film_eV": {"for": "each (HF taken up)", "r²SCAN+rVV10": -2.842, "r²SCAN": -2.747, "PBEsol": -2.515, "LDA": -2.836, "one-shot HSE06": -2.56, "methods_agree_on_the_sign": "yes"}}, "r²SCAN+rVV10_stress": {"about": "The film's stress beyond its crystal's, as the mean of its two faces. It's positive where a face would shrink, and x is along the cell's first axis.", "surface_stress_N_per_m": {"xx": 0.84, "yy": -0.12, "xy": 0.0}}, "levels_eV": {"the_top's_vacuum_over_the_bottom's": {"r²SCAN+rVV10": 0.0, "r²SCAN": 0.0, "PBEsol": 0.0, "LDA": 0.0}, "about_the_edges": "Against the vacuum beside each face. The film's own edges are its last filled and first empty levels, wherever in the film they lie. The crystal's edges are those of the bulk, placed by the mean potential at the middle layers' cations, so they leave out surface states and confinement.", "the_film's_own_edges": {"r²SCAN+rVV10": {"top": {"ionisation_energy": 6.41, "electron_affinity": 1.45}, "bottom": {"ionisation_energy": 6.41, "electron_affinity": 1.45}, "gap": 4.96}, "one-shot HSE06": {"top": {"ionisation_energy": 7.19, "electron_affinity": 1.38}, "bottom": {"ionisation_energy": 7.19, "electron_affinity": 1.38}, "gap": 5.81}}, "the_crystal's_edges": {"r²SCAN+rVV10": {"top": {"ionisation_energy": 6.39, "electron_affinity": 0.64}, "bottom": {"ionisation_energy": 6.39, "electron_affinity": 0.64}, "gap": 5.75}, "one-shot HSE06": {"top": {"ionisation_energy": 7.17, "electron_affinity": 0.57}, "bottom": {"ionisation_energy": 7.17, "electron_affinity": 0.57}, "gap": 6.6}}, "change_in_the_crystal's_ionisation_energy_from_the_bare_film_as_the_faces'_mean": {"r²SCAN+rVV10": 0.78, "one-shot HSE06": 0.78, "methods_agree_on_the_sign": "yes"}}, "r²SCAN+rVV10_structure": {"about": "Coordinations are Hoppe's effective ones, with their weighted bond lengths. An anion's charge is Bader's, with its hydrogens'. A face's anions are those down to 1.2 Å under its outer layer of cations.", "space_group_within_0.05_A": "C2/m", "its_cut_leaves_two_like_faces": true, "the_crystal": {"coordination": 6.0, "bond_A": 2.093, "bader_charge_e": 1.67, "anions": ["2 O on 6 cations at 2.09 Å, -1.67 e"]}, "layers_of_cations_from_the_top": {"coordination": [4.8, 5.8, 6.0, 6.0, 6.0, 6.0, 6.0, 6.0, 6.0, 6.0, 6.0, 6.0, 6.0, 6.0, 5.8, 4.8], "bond_A": [2.002, 2.08, 2.094, 2.086, 2.097, 2.096, 2.093, 2.094, 2.094, 2.093, 2.096, 2.097, 2.086, 2.094, 2.08, 2.002], "bader_charge_e": [1.68, 1.69, 1.67, 1.67, 1.67, 1.67, 1.67, 1.67, 1.67, 1.67, 1.67, 1.67, 1.67, 1.67, 1.69, 1.68]}, "spacings_between_them_A": [0.72, 1.066, 0.924, 0.926, 0.936, 0.945, 0.931, 0.941, 0.932, 0.945, 0.936, 0.926, 0.924, 1.066, 0.72], "their_changes_from_the_crystal's_percent": [-23.1, 13.9, -1.3, -1.1, 0.0, 0.9, -0.5, 0.5, -0.5, 0.9, 0.0, -1.1, -1.3, 13.9, -23.1], "each_face's_anions_and_any_foreign_ones_inside": {"top": ["2 F on 2 cations at 1.95 Å, -0.88 e", "2 O on 5 cations at 2.06 Å, -1.65 e", "2 OH on 4 cations at 2.11 Å, -0.85 e"], "bottom": ["2 F on 2 cations at 1.95 Å, -0.88 e", "2 O on 5 cations at 2.06 Å, -1.65 e", "2 OH on 4 cations at 2.11 Å, -0.85 e"]}, "cell_A": [[8.374, 0.0, 0.0], [2.093, 4.681, 0.0], [0.0, 0.0, 29.7]], "fractional_positions": {"F": "0.4831 0.0677 0.7639; 0.9831 0.0677 0.7639; 0.5669 0.7329 0.2361; 0.0669 0.7329 0.2361", "H": "0.6827 0.2692 0.7595; 0.1827 0.2692 0.7595; 0.3674 0.5315 0.2405; 0.8674 0.5314 0.2405", "O": "0.6458 0.4170 0.7366; 0.1458 0.4170 0.7366; 0.3002 0.7995 0.7038; 0.8002 0.7995 0.7038; 0.9489 0.2045 0.6735; 0.4489 0.2045 0.6735; 0.6002 0.5995 0.6427; 0.1002 0.5995 0.6427; 0.2498 0.0009 0.6101; 0.7498 0.0009 0.6101; 0.9000 0.4003 0.5789; 0.4000 0.4003 0.5789; 0.5500 0.8001 0.5474; 0.0500 0.8001 0.5474; 0.2000 0.2003 0.5158; 0.7000 0.2003 0.5158; 0.8500 0.6002 0.4842; 0.3500 0.6002 0.4842; 0.5000 0.0004 0.4526; 0.0000 0.0004 0.4526; 0.1501 0.4003 0.4211; 0.6501 0.4003 0.4211; 0.8002 0.7996 0.3899; 0.3002 0.7996 0.3899; 0.4499 0.2009 0.3573; 0.9499 0.2009 0.3573; 0.1012 0.5960 0.3265; 0.6012 0.5960 0.3265; 0.7499 0.0010 0.2962; 0.2499 0.0010 0.2962; 0.4043 0.3836 0.2634; 0.9043 0.3835 0.2634", "Mg": "0.3941 0.4236 0.7330; 0.8941 0.4236 0.7330; 0.0435 0.8262 0.7087; 0.5435 0.8262 0.7087; 0.7016 0.1937 0.6728; 0.2016 0.1937 0.6728; 0.3493 0.6031 0.6417; 0.8493 0.6031 0.6417; 0.0004 0.9985 0.6105; 0.5004 0.9985 0.6105; 0.6499 0.4008 0.5790; 0.1499 0.4008 0.5790; 0.3000 0.8003 0.5472; 0.8000 0.8003 0.5472; 0.9499 0.2006 0.5158; 0.4499 0.2006 0.5158; 0.6001 0.6000 0.4842; 0.1001 0.6000 0.4842; 0.2500 0.0003 0.4528; 0.7500 0.0003 0.4528; 0.9002 0.3997 0.4210; 0.4002 0.3997 0.4210; 0.5497 0.8019 0.3895; 0.0497 0.8019 0.3895; 0.2008 0.1974 0.3583; 0.7008 0.1974 0.3583; 0.8485 0.6068 0.3272; 0.3485 0.6068 0.3272; 0.5066 0.9743 0.2913; 0.0066 0.9743 0.2913; 0.1560 0.3769 0.2670; 0.6560 0.3769 0.2670"}}, "run_times": ["a crystal's r²SCAN+rVV10 relaxation in VASP, with steps from PET-MAD (2 atoms): 89 s on 8 vCPUs (AMD EPYC).", "a search of the faces with the learned potential PET-MAD, 5 runs (32 to 72 atoms): 86 to 226 s each on 16 vCPUs (AMD EPYC).", "a film's r²SCAN+rVV10 relaxation in VASP, with steps from PET-MAD (32 atoms): 383 s on 16 vCPUs (AMD EPYC).", "a film's r²SCAN+rVV10 relaxation in VASP, with steps from PET-MAD, 2 runs (72 atoms): 446 to 517 s each on 32 vCPUs (AMD EPYC, Intel Xeon).", "relaxations with the learned potential PET-MAD (72 atoms): 25 s on 8 vCPUs (Intel Xeon).", "a film's single points in VASP, in r²SCAN+rVV10, r²SCAN, PBEsol and the LDA, with Bader's charges by critic2 (72 atoms): 1,442 s on 32 vCPUs (AMD EPYC).", "a film's one-shot HSE06 single point in VASP, after one in r²SCAN+rVV10 (72 atoms): 828 s on 32 vCPUs (AMD EPYC).", "a crystal's single points in VASP, in r²SCAN+rVV10, r²SCAN, PBEsol and the LDA, with Bader's charges by critic2, 3 runs (2 to 4 atoms): 107 to 153 s each on 8 vCPUs (AMD EPYC).", "a crystal's one-shot HSE06 single point in VASP, after one in r²SCAN+rVV10, 3 runs (2 to 4 atoms): 71 to 126 s each on 8 vCPUs (AMD EPYC).", "a film's single points in VASP, in r²SCAN+rVV10, r²SCAN, PBEsol and the LDA, with Bader's charges by critic2 (32 atoms): 385 s on 16 vCPUs (AMD EPYC).", "a film's one-shot HSE06 single point in VASP, after one in r²SCAN+rVV10 (32 atoms): 362 s on 16 vCPUs (Intel Xeon).", "a molecule's r²SCAN+rVV10 relaxation in VASP, and its single points in the other functionals (2 atoms): 496 s on 16 vCPUs (AMD EPYC)."]}